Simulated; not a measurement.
{"material": "amorphous Ta₅₈Ga₁₉Ti₁₆Nb₇ oxide", "nominal_atomic_percent": {"Ga": 5.88, "Nb": 2.17, "O": 69.04, "Ta": 17.96, "Ti": 4.95}, "how_its_cells_were_made": "The learned potential PET-MAD-S 1.6 cooled 6 melts of about 100 atoms (starting temperature 3800 to 4200 K) at 83 to 93 K/ps, with its pressure corrected to DFT's, to 45% of their starting temperature, and then to 300 K in a few ps. VASP, in r²SCAN+rVV10 without spin, then relaxed each glass's atoms and volume at 0 K. Springs kept the hot anions from pairing. So fast a quench leaves more disorder than a real glass has, and the composition may really crystallise or unmix.", "cell": "Number 2 of 6. One cell's values scatter about the glass's.", "atoms_in_the_cell": {"Ga": 6, "Nb": 2, "O": 69, "Ta": 18, "Ti": 5}, "structure": {"method": "A learned potential's quench, last relaxed in r²SCAN+rVV10 by our DFT code.", "cubic_cell_side_angstrom": 10.837, "positions_angstrom": {"Ga": [[0.69, 2.68, 7.02], [3.1, 5.03, 7.59], [6.19, 4.16, 7.24], [3.48, 9.94, 2.55], [5.86, 6.45, 5.15], [8.8, 3.11, 8.78]], "Nb": [[0.66, 1.97, 9.83], [5.97, 3.07, 3.86]], "O": [[3.0, 0.98, 2.62], [1.28, 8.52, 10.43], [3.51, 9.98, 0.55], [1.89, 9.31, 3.21], [0.91, 6.46, 4.48], [6.35, 2.81, 5.84], [6.66, 10.78, 5.81], [6.22, 8.15, 4.56], [3.17, 4.02, 9.25], [4.04, 2.51, 4.58], [1.28, 3.63, 3.25], [0.45, 0.14, 10.54], [1.53, 10.57, 5.85], [5.34, 10.18, 2.28], [4.35, 5.6, 0.41], [2.43, 3.13, 6.89], [2.4, 5.58, 2.03], [2.53, 1.35, 9.78], [9.55, 0.27, 5.81], [7.25, 3.51, 2.18], [0.57, 1.03, 7.89], [0.39, 8.55, 7.75], [0.4, 1.13, 3.83], [3.96, 8.01, 2.19], [4.51, 4.48, 6.51], [10.63, 8.83, 5.34], [9.61, 6.61, 6.55], [10.65, 3.34, 8.57], [6.91, 5.06, 4.3], [10.76, 6.71, 1.66], [7.46, 8.03, 8.11], [8.25, 5.62, 0.93], [3.95, 0.74, 6.85], [9.48, 10.21, 8.42], [8.49, 2.34, 4.35], [5.25, 2.71, 8.21], [8.53, 7.34, 3.17], [9.75, 4.73, 3.31], [4.3, 6.18, 4.27], [4.12, 10.01, 4.6], [7.96, 4.47, 7.79], [4.03, 6.49, 8.3], [8.16, 1.83, 7.64], [3.2, 3.07, 0.97], [0.94, 3.36, 0.12], [9.49, 8.81, 0.2], [7.82, 10.01, 3.43], [6.16, 6.06, 1.99], [7.99, 0.51, 1.06], [10.62, 3.27, 5.62], [6.18, 1.33, 3.58], [7.95, 3.61, 10.38], [2.76, 9.78, 8.37], [9.59, 6.53, 9.36], [9.4, 1.65, 10.12], [6.53, 6.01, 9.51], [5.56, 3.41, 10.76], [10.18, 9.73, 2.56], [4.89, 8.81, 7.04], [5.23, 0.82, 10.49], [1.29, 5.91, 10.36], [5.12, 8.53, 9.96], [4.66, 3.92, 2.77], [7.05, 8.75, 1.13], [6.42, 6.18, 6.87], [9.85, 2.52, 1.89], [2.43, 8.09, 6.06], [1.46, 5.75, 7.23], [7.18, 10.19, 9.79]], "Ta": [[3.31, 9.81, 6.38], [10.79, 7.24, 10.66], [10.33, 2.72, 3.87], [5.73, 9.88, 0.3], [2.21, 10.16, 10.06], [0.7, 5.55, 2.98], [0.45, 10.03, 4.02], [2.64, 4.65, 0.06], [4.24, 6.27, 2.42], [6.08, 9.95, 4.16], [8.28, 2.34, 1.01], [0.76, 7.26, 6.4], [5.48, 7.61, 8.33], [8.39, 6.44, 7.88], [8.96, 10.45, 10.14], [8.04, 5.62, 2.79], [7.94, 1.28, 5.91], [6.44, 5.06, 0.22]], "Ti": [[4.09, 2.47, 6.42], [4.47, 2.31, 9.84], [10.76, 10.22, 7.01], [3.06, 2.68, 2.82], [8.54, 8.94, 2.19]]}}, "density": {"method": "The volume that VASP's r²SCAN+rVV10 gave after the learned potential's quench.", "known_error": "It was 4% from the measured density (root mean square) in 45 oxide glasses and dense films.", "g_per_cm3": 6.79}, "thermal_conductivity": {"method": "Calculated by the harmonic theory of Allen and Feldman, in r²SCAN+rVV10 without spin, by our plane-wave PAW DFT code. That relaxed the cell's atoms again at its volume, to 0.003 eV/Å, and found its force constants by perturbation theory, at 500 eV and Γ. They were interpolated to 4×4×4 wavevectors, with the long-ranged forces of the Born charges. A mode's diffusivity sums its couplings to the others by the heat flux, and we gave that sum's delta function a Gaussian's standard deviation of 1.1 meV, which is four spacings of the lower half of the modes. The modes have Bose–Einstein statistics, and the structure is frozen at every temperature. Anharmonicity, the long free paths of sound waves, any electrons' heat and a film's interfaces are left out.", "known_error": "It usually reads low, and it failed its check on films. For about 55 bulk oxide glasses at room temperature, it gave a median 0.8 of the measured value, and 0.65 to 1.1 for eight in ten. About a quarter of those were measured as diffusivities, which we multiplied by our own heat capacities. For 19 oxide and nitride films the median was 0.8 too, but that range was 0.5 to 1.6, and it predicted the changes between one laboratory's films no better than assuming none. In–Zn and In–Ga–Zn oxides read 0.45 to 0.75, and no oxide of Hf or Zr could be checked. Other temperatures are nearly unchecked, and the cold values can be much lower still, as Si₃N₄'s was at 100 K.", "at_300_k_w_per_m_k": 0.803, "along_x_y_and_z_at_300_k_w_per_m_k": [0.828, 0.797, 0.785], "by_temperature_w_per_m_k": {"100 K": 0.408, "150 K": 0.558, "200 K": 0.665, "250 K": 0.744, "300 K": 0.803, "400 K": 0.882, "500 K": 0.928, "600 K": 0.957}}, "dielectric_response": {"method": "Perturbation theory in r²SCAN+rVV10 by our DFT code, on a shifted 2×2×2 mesh, with the ions' part from the harmonic modes at Γ. One soft mode can dominate that part in a cell.", "known_error": "These weren't themselves checked against measurements. In 356 oxide cells both constants were a median 2% above those of a method in VASP, whose static constant erred by about 25% against measured oxides. That one was 1.6 to 1.8 times too high for five of nine films with much La or Zr, and only 0.4 to 0.6 of the four highest measured constants, those of Nb₂O₅, SrTa₂O₆, LaLuO₃ and a bismuth borate.", "electronic_dielectric_constant": 4.47, "static_dielectric_constant": 21.1, "mean_born_charges_e": {"Ga": 3.52, "Nb": 5.36, "O": -2.43, "Ta": 6.15, "Ti": 5.1}}, "run_times": ["r²SCAN+rVV10 relaxation, perturbation theory with a field and Allen–Feldman sums in our DFT code (100 atoms): 582 s on 16 vCPUs (AMD EPYC)."]}